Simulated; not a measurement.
{"formula": "K2TlAsF6", "space_group": "P1", "property": "spin–orbit splittings at the band edges", "method": {"name": "r²SCAN with spin–orbit coupling", "program": "dft", "known_error": "In our tests on 11 semiconductors with no atom heavier than tellurium, r²SCAN's split-off energies were typically 5% under the measured ones (in Carrier and Wei, arXiv:cond-mat/0403409), while its gaps are usually too narrow, and its spin splittings have had only one test against measurement (Sakano et al., arXiv:1205.3005)."}, "notes": ["The bands, and so the gap, were made self-consistent with spin–orbit coupling, with no atom moved.", "Coordinates of k are in the reciprocal axes of the conventional cell.", "The remaining notes are on the crystal's structure and ground state.", "Without spin–orbit coupling, the gap in r²SCAN of a halide of Tl or Pb is typically about 10% too narrow.", "With spin–orbit coupling a gap in r²SCAN is usually too narrow, so it needn't be nearer the real one than the gap without."], "caution": "The crystal's structure or ground state is in some doubt; see the notes after the results.", "structure": {"cell": {"a": 6.003, "b": 6.245, "c": 6.24, "alpha": 66.31, "beta": 89.42, "gamma": 64.98}, "sites": [["K", "1a", 0, 0, 0], ["K", "1a", 0.4433, 0.0232, 0.4697], ["Tl", "1a", 0.7383, 0.5326, 0.2168], ["As", "1a", 0.2048, 0.5211, 0.7158], ["F", "1a", 0.0808, 0.3168, 0.611], ["F", "1a", 0.1646, 0.3205, 0.0437], ["F", "1a", 0.3232, 0.6367, 0.4169], ["F", "1a", 0.3884, 0.6483, 0.8454], ["F", "1a", 0.4962, 0.2329, 0.7989], ["F", "1a", 0.8124, 0.1068, 0.3416]], "relaxed_in": "r²SCAN", "starting_structure": "a calculated one from the Alexandria database"}, "values": {"r²SCAN_gap_without_the_coupling_eV": 4.46, "r²SCAN_gap_with_the_coupling_eV": 4.29, "valence_top_at": "Γ", "conduction_bottom_at": "near k = (0.52, 0.02, −0.44)", "valence_spin_splitting_meV": 0, "valence_spin_splitting_coefficient_α_eV_Å": 0.1, "conduction_spin_splitting_meV": 59, "conduction_spin_splitting_coefficient_α_eV_Å": 0.48}, "ground_state": {"method": "r²SCAN", "program": "dft", "energy_above_hull_meV_per_atom": 63, "magnetic_order": "none"}, "notes_on_the_results": {"notes": ["Without the coupling, neither edge is a threefold level that lies clear of the other bands, so no split-off energy is given.", "Spins at the valence edge: the band's two branches lie within 1 meV of each other. Near Γ they part by 2αk, with a linear coefficient α of 0.10 eV Å roughly along [3 0 1], 0.08 roughly along [1 0 −2], and next to nothing at right angles to both. The spins circle round the point at right angles to k, in Rashba's pattern. Their component along any one axis makes up at most 59% of their squared length, with each direction of k weighted by its splitting squared. Rashba's pattern makes up 97% of the spins' squared length, with the same weights.", "Spins at the conduction edge: the band's two branches lie 59 meV apart. The edge lies 0.068 Å⁻¹ from the zone-boundary point k = (0.5, 0, −0.5), where time reversal makes them meet, and 14 meV lower than the band there. Near that point they part by 2αk, with a linear coefficient α of 0.48 eV Å roughly along [0 1 −3], 0.11 roughly along [0 3 −1], and next to nothing at right angles to both. The spins keep mostly to one axis, roughly along [1 −3 0]. Their component along it makes up 96% of their squared length, with each direction of k weighted by its splitting squared. Rashba's pattern makes up 35% of the spins' squared length, with the same weights.", "The remaining notes are on the crystal's structure and ground state.", "The crystal's relaxation moved far from the starting structure."]}, "run_times": {"this_property": ["r²SCAN+SOC single point with band energies (10 atoms, 48 k-points, with a search for the band edges over many further k-points): 18 s on 16 vCPUs (AMD EPYC)."]}}